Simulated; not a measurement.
{"formula": "Ag7S2BrCl2", "space_group": "Imm2", "property": "spin–orbit splittings at the band edges", "method": {"name": "r²SCAN with spin–orbit coupling", "program": "dft", "known_error": "In our tests on 11 semiconductors with no atom heavier than tellurium, r²SCAN's split-off energies were typically 5% under the measured ones (in Carrier and Wei, arXiv:cond-mat/0403409), while its gaps are usually too narrow, and its spin splittings have had only one test against measurement (Sakano et al., arXiv:1205.3005)."}, "notes": ["The bands, and so the gap, were made self-consistent with spin–orbit coupling, with no atom moved.", "Coordinates of k are in the reciprocal axes of the conventional cell.", "The remaining notes are on the crystal's structure and ground state.", "r²SCAN puts Cu's and Ag's filled d levels too high, so such a compound's gap is typically 0.6 to 1.1 eV too narrow, and can close."], "structure": {"cell": {"a": 4.611, "b": 23.458, "c": 5.221}, "sites": [["Ag", "2a", 0, 0, 0], ["Ag", "4d", 0, 0.0983, 0.4497], ["Ag", "4d", 0, 0.217, 0.951], ["Ag", "4d", 0, 0.4206, 0.3283], ["S", "4d", 0, 0.1045, 0.9517], ["Br", "2b", 0, 0.5, 0.907], ["Cl", "4d", 0, 0.2199, 0.4509]], "relaxed_in": "r²SCAN", "starting_structure": "a calculated one from the Alexandria database"}, "values": {"r²SCAN_gap_without_the_coupling_eV": 0.83, "r²SCAN_gap_with_the_coupling_eV": 0.81, "valence_top_at": "near k = (0.5, 0.33, 0.5)", "conduction_bottom_at": "Γ", "valence_spin_splitting_meV": 4, "valence_spin_splitting_coefficient_α_eV_Å": "under 0.05", "conduction_spin_splitting_meV": 0, "conduction_spin_splitting_coefficient_α_eV_Å": "under 0.05"}, "ground_state": {"method": "r²SCAN", "program": "dft", "energy_above_hull_meV_per_atom": 63, "magnetic_order": "none"}, "notes_on_the_results": {"notes": ["Without the coupling, neither edge is a threefold level that lies clear of the other bands, so no split-off energy is given.", "Spins at the valence edge: the band's two branches lie 3.7 meV apart. The edge lies 0.089 Å⁻¹ from the zone-boundary point k = (0.5, 0, 0.5), where time reversal makes them meet, and 1.6 meV higher than the band there. Near that point they have no splitting that is linear in k, or one with a coefficient under 0.05 eV Å. The fit gives about 0.039, which is too small to be resolved here.", "Spins at the conduction edge: the band's two branches lie within 1 meV of each other. Near Γ they have no splitting that is linear in k, or one with a coefficient under 0.05 eV Å. The fit gives about 0.021, which is too small to be resolved here."]}, "run_times": {"this_property": ["r²SCAN+SOC single point with band energies (12 atoms, 64 k-points, with a search for the band edges over many further k-points): 83 s on 16 vCPUs (Intel Xeon)."]}}